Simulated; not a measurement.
{"formula": "AlTi4S8", "space_group": "F-43m", "property": "band gap", "method": {"name": "HSE06, without phonons or spin–orbit coupling", "program": "dft", "known_error": "In our tests on 44 magnetic insulators of 3d metals, HSE06 missed the measured gap, mostly an edge of absorption, by 0.7 eV on average, and was usually too wide."}, "notes": ["Whether the gap is direct is judged in the zone of the magnetic cell, which is twice as large as the crystal's primitive cell and folds its bands.", "HSE06 can hold up moments and open a false gap in a compound that is really a metal, as many with one d electron or a mixed valence are.", "The remaining notes are on the crystal's structure and ground state.", "Without a U, r²SCAN can turn an insulating sulfide or selenide with moments into a metal, as r²SCAN did GaV₄S₈ in our tests, though most such metals had no gap in HSE06 either.", "r²SCAN can give a metal moments that are too large, or that the real one lacks, and can choose the wrong order."], "caution": "Some of these results are doubtful; see the notes after them.", "values": {"band_gap_eV": 0.77, "gap_type": "indirect", "least_direct_gap_eV": 1.04, "sizes_of_the_largest_moments_within_atomic_spheres_μB": {"Ti": 0.62}}, "structure": {"cell": {"a": 9.996}, "sites": [["Al", "4a", 0, 0, 0], ["Ti", "16e", 0.3875, 0.3875, 0.3875], ["S", "16e", 0.1312, 0.1312, 0.1312], ["S", "16e", 0.6242, 0.6242, 0.6242]], "relaxed_in": "r²SCAN", "starting_structure": "a calculated one, made by putting other elements into a structure from the Materials Project or the Crystallography Open Database and relaxing it with the learned potential PET-OMat"}, "ground_state": {"method": "r²SCAN", "program": "dft", "energy_above_hull_meV_per_atom": 0, "band_gap_eV": 0.0, "magnetic_order": "antiferromagnetic"}, "notes_on_the_results": {"notes": ["HSE06's state is the lower of two that were found with the d or f orbitals filled differently, by 18 meV per atom.", "The structure was relaxed as a metal's, since r²SCAN leaves it no gap."]}, "run_times": {"this_property": ["HSE06 single point with band energies (26 atoms, 32 k-points, bands at 1 k-point, spin-polarised): 56 s on 16 vCPUs (AMD EPYC).", "HSE06 single point with band energies, 2 runs (26 atoms, 32 k-points, spin-polarised): 82 s (bands at 1 k-point) and 1.7 min (bands at 7 k-points) on 32 vCPUs (AMD EPYC).", "PBEsol+U single point (26 atoms, 4 k-points, spin-polarised): 2.0 min on 4 vCPUs (AMD EPYC).", "PBEsol+U search for the lowest filling of the orbitals (26 atoms, 4 k-points, spin-polarised, light settings): 5.0 min on 4 vCPUs (AMD EPYC).", "PBEsol+U single point, 3 runs (26 atoms, 4 k-points, spin-polarised): 10 to 22 s each on 4 vCPUs (AMD EPYC), summing to 52 s.", "Together these used 2.4 vCPU-hours."]}}